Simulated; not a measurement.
{"formula": "Ag3AsSe3", "space_group": "C2/c", "property": "spin–orbit splittings at the band edges", "method": {"name": "r²SCAN with spin–orbit coupling", "program": "dft", "known_error": "In our tests on 11 semiconductors with no atom heavier than tellurium, r²SCAN's split-off energies were typically 5% under the measured ones (in Carrier and Wei, arXiv:cond-mat/0403409), while its gaps are usually too narrow, and its spin splittings have had only one test against measurement (Sakano et al., arXiv:1205.3005)."}, "notes": ["The bands, and so the gap, were made self-consistent with spin–orbit coupling, with no atom moved.", "The crystal has an inversion, which with time reversal keeps every level twofold, so no band's spins are split.", "Coordinates of k are in the reciprocal axes of the conventional cell.", "The remaining notes are on the crystal's structure and ground state.", "r²SCAN puts Cu's and Ag's filled d levels too high, so such a compound's gap is typically 0.6 to 1.1 eV too narrow, and can close."], "caution": "The crystal's structure or ground state is in some doubt; see the notes after the results.", "values": {"r²SCAN_gap_without_the_coupling_eV": 1.49, "r²SCAN_gap_with_the_coupling_eV": 1.47, "valence_top_at": "near k = (0.08, 0, −0.21)", "conduction_bottom_at": "near k = (0, 0.17, 0)", "valence_spin_splitting_meV": 0, "valence_spin_splitting_coefficient_α_eV_Å": 0, "conduction_spin_splitting_meV": 0, "conduction_spin_splitting_coefficient_α_eV_Å": 0}, "structure": {"cell": {"a": 12.536, "b": 6.652, "c": 17.397, "beta": 111.06}, "sites": [["Ag", "8f", 0.0518, 0.0856, 0.4363], ["Ag", "8f", 0.1274, 0.0434, 0.7144], ["Ag", "8f", 0.1311, 0.4476, 0.3749], ["As", "8f", 0.1511, 0.4386, 0.0699], ["Se", "8f", 0.0853, 0.3524, 0.1801], ["Se", "8f", 0.1631, 0.1945, 0.5867], ["Se", "8f", 0.1516, 0.156, 0.8618]], "relaxed_in": "r²SCAN", "starting_structure": "a guess, made by putting other elements into another crystal's structure, and relaxing or resizing it with learned potentials"}, "ground_state": {"method": "r²SCAN", "program": "dft", "energy_above_hull_meV_per_atom": 6, "magnetic_order": "none"}, "notes_on_the_results": {"notes": ["Without the coupling, neither edge is a threefold level that lies clear of the other bands, so no split-off energy is given.", "The remaining notes are on the crystal's structure and ground state.", "The crystal lies 6 meV per atom above another structure of this formula, in space group Pnma."]}, "run_times": {"this_property": ["r²SCAN+SOC single point with band energies (28 atoms, 15 k-points, with a search for the band edges over many further k-points): 2.0 min on 16 vCPUs (Intel Xeon)."]}}